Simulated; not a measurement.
{"formula": "TbH2", "space_group": "Fm-3m", "property": "relaxed structure and formation energy", "method": {"name": "r²SCAN", "program": "our DFT code", "known_error": "On compounds of trivalent lanthanides with 4f in the core in our tests, it missed measured volumes by 1.5% and five formation enthalpies by 0.1 eV per atom on average. Its competing phases and elements may have used one too. Put on one zero, their energies agreed within 0.13 meV per atom in nine of ten, but about one magnetic run in fifty ended in another state."}, "notes": ["A learned potential took the relaxation's first steps, and DFT finished it. No distortion of lower symmetry was looked for, except any that an order of spins or orbitals brings, so the crystal may be unstable against one.", "The hull is built from a list of measured and predicted phases of these elements, in the same method. Most of those were relaxed by a learned potential and then loosely by DFT, which in a few left the potential's cell as it was.", "The states at the Fermi level are averaged over about 0.1 eV.", "The formation energy leaves out zero-point energy, which matters with so much hydrogen.", "Our list of phases has no other structure of this formula, so none was compared.", "Tb is calculated as trivalent, with its 4f electrons held in the core, so their moment and levels are left out. Its PAW file is pslibrary's, regenerated with an added f projector that was set by agreement with VASP."], "caution": "Some of these results are doubtful; see the notes after them.", "values": {"formation_energy_eV_per_atom": -0.797, "energy_above_hull_meV_per_atom": 0, "band_gap_eV": 0.0, "states_at_fermi_level_per_eV_per_atom": 0.22, "unenhanced_sommerfeld_coefficient_mJ_per_K2_per_mol_of_atoms": 0.51, "density_g_per_cm3": 7.49, "volume_Å3_per_atom": 11.89, "magnetic_order_without_4f_moments": "none", "list_of_orders": [{"order": "parallel spins", "energy_meV_per_magnetic_atom": -4.4}, {"order": "no moments", "energy_meV_per_magnetic_atom": 0}], "dimensions_of_bonding": 3, "is_polar": false, "nearest_neighbours_Å": {"Tb–H": 2.26}, "neighbours": {"Tb": "8 H at 2.26 Å and 12 Tb at 3.69 Å [TbH₈ cube]", "H": "4 Tb at 2.26 Å"}, "lowest_mixture_of_other_formulas": [{"formula": "Tb10H21", "space_group": "P-1", "share_of_atoms": 0.984, "formation_energy_eV_per_atom": -0.784, "structure_is_by_analogy": true}, {"formula": "Tb", "share_of_atoms": 0.016}], "energy_above_that_mixture_meV_per_atom": -25}, "measured": ["Measured at an unlisted temperature: a = 5.246 Å (Wyckoff, Crystal Structures, volume 1, 1963; COD 9009044). The relaxed volume is 1.2% smaller.", "The measured magnetic order is antiferromagnetic, down to 4 K (Arons et al., Journal of Applied Physics, 1982). The calculation holds the 4f electrons of Tb in the core, and so leaves out their moments.", "A real order can be non-collinear, or repeat over a longer distance than any of the few arrangements that are calculated.", "Measured: density 7.4 g/cm³ (fluorite).", "Measured: formation enthalpy -50.9 kcal/mol (from dissociation pressures).", "Measured: formation enthalpy -0.736 eV/atom (from dissociation pressures).", "Measured: volume 12.03 Å³/atom (diffraction)."], "structure": {"cell": {"a": 5.225}, "sites": [["Tb", "4a", 0, 0, 0], ["H", "8c", 0.25, 0.25, 0.25]], "relaxed_in": "r²SCAN", "before_relaxation": {"source": "a measured one from the Crystallography Open Database", "space_group": "Fm-3m", "cell": {"a": 5.246}, "sites": [["Tb", "4a", 0, 0, 0], ["H", "8c", 0.25, 0.25, 0.25]]}}, "notes_on_the_results": {"notes": ["The formation energy is relative to hcp Tb (with weak ferromagnetic 5d moments in r²SCAN; another order or stacking of that metal may lie slightly lower) and H₂ molecules.", "The relaxed crystal is itself among the listed phases, one from the Materials Project, and the Materials Project or the COD lists a sample in its space group.", "Formation energies here have false steps from one lanthanide to the next. The energy above the hull mostly cancels these steps. These calculations overstate the lanthanides' contraction. In our r²SCAN tests against measured cells, insulators' volumes were typically 2% too large with Pr or Nd and 1 to 2% too small with Dy to Tm, against 0.5% too large with Y, La or Lu.", "This is the lowest state found from two collinear starts. The list's distances and energies, per Tb, are from rougher runs with fewer k-points, on the structure relaxed from parallel spins. With the two compared states relaxed and with the full k-points, none of them keeps its moments.", "In r²SCAN the crystal came out without moments, but a metal with much Tb can have a lower state with weak 5d moments, as the element has. Its formation energy, and any height above the hull, would then be slightly too high."]}, "run_times": {"relaxation_and_ground_state": ["Our DFT code, r²SCAN single point, 4 runs (3 atoms): from 3 s (6×6×6 k-mesh, spin-polarised) to 5 s (1,024 k-points, spin-polarised, light settings) on 4 vCPUs (AMD EPYC), summing to 16 s.", "Our DFT code, r²SCAN relaxation, 2 runs (3 atoms): 5 s (18×18×18 k-mesh, 4 steps) and 6 s (10×10×10 k-mesh, 5 steps) on 4 vCPUs (AMD EPYC).", "Our DFT code, r²SCAN relaxation (3 atoms, 18×18×18 k-mesh, spin-polarised, 4 steps): 5 s on 16 vCPUs (AMD EPYC).", "Our DFT code, r²SCAN single point with band energies (3 atoms, 11×11×11 k-mesh, bands at 199 k-points): 5 s on 4 vCPUs (AMD EPYC).", "Together these used 3.5 vCPU-minutes."]}}